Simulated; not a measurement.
{"formula": "LaIrGeO", "space_group": "P4/nmm", "property": "electric field gradients and quadrupole couplings", "method": {"name": "r²SCAN", "program": "dft", "known_error": "These runs use's own PAW data, which differ from the ground state's."}, "notes": ["The gradients are for atoms at rest. Vzz is the tensor's principal value of largest size. A coupling is the size of eQVzz/h, for the isotope's tabulated quadrupole moment Q (Stone, IAEA, INDC(NDS)-0833, 2021).", "Spin–orbit coupling is left out, which can move the gradients at and beside Ir. In our tests it moved some heavy elements' by next to nothing, and Bi's in Bi₂Se₃ by over half."], "caution": "Some of these results are doubtful; see the notes after them.", "values": {"sites": {"La": {"Vzz_1e21_V_per_m2": 3.64, "asymmetry": 0.0, "isotope": "139La", "quadrupole_coupling_size_MHz": 18.1, "highest_NQR_line_MHz": 3.89}, "Ir": {"Vzz_1e21_V_per_m2": 17.0, "asymmetry": 0.0, "Vzz_axis": "along c", "isotope": "191Ir", "quadrupole_coupling_size_MHz": 336, "highest_NQR_line_MHz": 168}, "Ge": {"Vzz_1e21_V_per_m2": -3.31, "asymmetry": 0.0, "isotope": "73Ge", "quadrupole_coupling_size_MHz": 15.7, "highest_NQR_line_MHz": 2.62}, "O": {"Vzz_1e21_V_per_m2": 0.53, "asymmetry": 0.0, "isotope": "17O", "quadrupole_coupling_size_MHz": 0.326, "highest_NQR_line_MHz": 0.098}}}, "structure": {"origin_choice": 2, "cell": {"a": 4.121, "c": 8.703}, "sites": [["La", "2c", 0.25, 0.25, 0.3625], ["Ir", "2a", 0.75, 0.25, 0], ["Ge", "2c", 0.25, 0.25, 0.8471], ["O", "2b", 0.75, 0.25, 0.5]], "relaxed_in": "r²SCAN", "starting_structure": "a calculated one from the Alexandria database"}, "ground_state": {"method": "r²SCAN", "program": "dft", "energy_above_hull_meV_per_atom": 0, "magnetic_order": "none"}, "notes_on_the_results": {"notes": ["By Löwdin's projections in the DFT code, Ir's d orbitals hold 8.10 electrons, and dxy + dx²−y² − (dxz + dyz)/2 − dz² is −0.21, with z along the axis of Vzz. These counts move charge from anions to cations, so they compare only between sites with like neighbours, and to about 0.03 electron. A positive imbalance makes Vzz more positive, but uneven p orbitals, which aren't counted, often outweigh it.", "The gradient at Ir is less sure than the known error says.", "At La, Ge and O, a coarser mesh of k-points may change the gradient by up to a quarter, or by 0.04 × 10²¹ V/m² where it is small."]}, "run_times": {"this_property": ["r²SCAN single point with electric field gradients (8 atoms, 2,700 k-points): 72 s on 4 vCPUs (Intel Xeon).", "r²SCAN single point with electric field gradients on a coarser k-mesh as a check (8 atoms, 1,210 k-points): 31 s on 4 vCPUs (Intel Xeon).", "r²SCAN single point (8 atoms, 576 k-points): 18 s on 4 vCPUs (AMD EPYC).", "Together these used 8.1 vCPU-minutes."]}}